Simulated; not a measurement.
{"formula": "Np2OF8", "space_group": "Immm", "property": "orbital make-up of the electronic states", "method": {"name": "r²SCAN+rVV10, with Löwdin's projections of the states", "program": "our DFT code", "known_error": "In our tests on 61 crystals, our DFT code and VASP agreed within 0.05 eV on a centre and 1 point on a share nine times in ten, but another choice of orbitals often changes a share by 10 to 60% of itself, and typically moves a centre by 0.1 eV, or by 0.3 for an early metal's d and 0.7 for a metal's p."}, "notes": ["Our DFT code projects the states on free atoms' orbitals, made orthogonal by Löwdin's method, and our own script averages over energy, so counts and shares are approximate.", "A shell's centre is the mean energy of the middle 80% of its filled states, over all its element's atoms, and its marks are the means around their 10% and 90% points. Its count includes its share of the bonds, so a formally empty shell has one too.", "What a shell has below the lowest energy that is counted, as in the 2s bands of N, O and F, is left out, so its count can be short.", "Energies are from the valence-band top, and states are counted down to −12 eV. A shell may have gaps between its marks, so its centre is a mean and needn't be a level. Weight in a distant band can pull a mark far out, and the centre too.", "In reality the 5f states of Np are much changed by spin–orbit coupling and by correlation, which are left out, so their figures are only a rough guide.", "The shares of the highest filled and the lowest empty state are means over any states that are degenerate with them. Those within 0.3 eV can differ, since a flatter band nearby can outweigh that state.", "The rest of the states lies in shells that aren't named, such as most elements' outer s, or in no orbital, as between the atoms. Most metals' empty p shells aren't projected on, so their neighbours' counts and shares take in part of that weight.", "The d shell of Np is wide enough to take in part of the neighbours' states, so its weight in the filled states can be too high.", "The remaining notes are on the crystal's structure and ground state.", "A partly filled 5f shell has several states in r²SCAN, and a calculation can end in one that is up to 0.1 eV per atom above the lowest, with another gap and another ranking of the magnetic orders.", "The ground state's moments on neptunium are the spins alone, without the orbital moments that spin–orbit coupling brings. The real moments on neptunium, and their order, may be quite different, or they may vanish.", "r²SCAN puts the filled 5f levels of neptunium too high and the empty ones too low, so the real gap may be much wider than r²SCAN's, as it was by 1.5 to 2 eV in our tests of three dioxides.", "r²SCAN+rVV10 can choose the wrong magnetic order, or give one to a crystal that really has none."], "caution": "The crystal's structure or ground state is in some doubt; see the notes after the results.", "values": {"filled_shells": {"Np 6d": {"electrons_per_atom": 1.2, "centre_eV": -4.83, "lower_mark_eV": -5.7, "upper_mark_eV": -3.4}, "Np 5f": {"electrons_per_atom": 3.5, "centre_eV": -1.83, "lower_mark_eV": -4.5, "upper_mark_eV": -0.1}, "O 2p": {"electrons_per_atom": 4.4, "centre_eV": -2.99, "lower_mark_eV": -5.1, "upper_mark_eV": -2.2}, "F 2p": {"electrons_per_atom": 5.3, "centre_eV": -4.03, "lower_mark_eV": -5.3, "upper_mark_eV": -2.8}}, "shares_within_0.3_eV_of_the_valence_band_top_percent": {"Np 5f": 85, "F 2p": 11, "O 2p": 3, "the rest": 1}, "shares_within_0.3_eV_of_the_conduction_band_bottom_percent": {"Np 5f": 91, "F 2p": 7, "O 2p": 1, "Np 6d": 1, "the rest": 1}, "shares_of_the_highest_filled_state_percent": {"Np 5f": 84, "F 2p": 12, "O 2p": 3, "the rest": 1}, "shares_of_the_lowest_empty_state_percent": {"Np 5f": 90, "F 2p": 6, "O 2p": 2, "Np 6d": 1}}, "structure": {"cell": {"a": 4.432, "b": 7.643, "c": 11.267}, "sites": [["Np", "4i", 0, 0, 0.1805], ["O", "2a", 0, 0, 0], ["F", "4i", 0, 0, 0.3566], ["F", "4j", 0.5, 0, 0.1482], ["F", "8l", 0, 0.2664, 0.175]], "relaxed_in": "r²SCAN+rVV10", "starting_structure": "a calculated one from the Alexandria database"}, "ground_state": {"method": "r²SCAN+rVV10", "program": "our DFT code", "energy_above_hull_meV_per_atom": 127, "magnetic_order": "antiferromagnetic"}, "notes_on_the_results": {"notes": ["The remaining notes are on the crystal's structure and ground state.", "In its magnetic order, a distortion strains the crystal by up to 0.4% and shifts atoms by up to 0.07 Å, which is averaged out in the structure that is given."]}, "run_times": {"this_property": ["Our DFT code, r²SCAN+rVV10 single point with density of states (22 atoms, 160 k-points, 25×25×25 k-mesh for the density of states, spin-polarised): 19 min on 16 vCPUs (Intel Xeon)."]}}